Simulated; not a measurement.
{"formula": "ZrC5H5Br3", "space_group": "P-1", "property": "effective masses", "method": {"name": "r²SCAN+rVV10 without spin–orbit coupling or phonons, as the bare bands' conductivity masses, averaged over each edge's carriers at 300 K", "program": "The DFT code and BoltzTraP2 26.3.1"}, "notes": ["A carrier's mass is the harmonic mean over directions.", "The distance to the next band is the least at one k-point, among the states within 0.1 eV of the edge.", "A density-of-states mass gives the effective density of states at 300 K, and can lie under the conductivity mass where a band isn't parabolic.", "Coordinates of k are in the reciprocal axes of the conventional cell.", "The remaining notes are on the crystal's structure and ground state.", "The gap in r²SCAN+rVV10 is typically 20 to 30% too narrow, by our tests."], "caution": "Some of these results are doubtful; see the notes after them.", "structure": {"cell": {"a": 6.6, "b": 7.124, "c": 9.042, "alpha": 100.47, "beta": 92.26, "gamma": 102.87}, "sites": [["Zr", "2i", 0.2199, 0.4265, 0.3356], ["C", "2i", 0.0645, 0.8766, 0.7606], ["C", "2i", 0.083, 0.2945, 0.0643], ["C", "2i", 0.0909, 0.7377, 0.8496], ["C", "2i", 0.1262, 0.0724, 0.2092], ["C", "2i", 0.2188, 0.1796, 0.1022], ["H", "2i", 0.1105, 0.3907, 0.9843], ["H", "2i", 0.1719, 0.9346, 0.6843], ["H", "2i", 0.1913, 0.9702, 0.2593], ["H", "2i", 0.2219, 0.6703, 0.8517], ["H", "2i", 0.3673, 0.1755, 0.0572], ["Br", "2i", 0.0425, 0.322, 0.5987], ["Br", "2i", 0.4357, 0.6779, 0.1919], ["Br", "2i", 0.4684, 0.7241, 0.5783]], "relaxed_in": "r²SCAN+rVV10", "starting_structure": "a measured one from the Crystallography Open Database"}, "values": {"electron_mass_mₑ": 18, "electron_masses_by_direction_mₑ": {"at 7° from [011]": 9.0, "at 19° from a": 31, "at 12° from [11−1]": 49}, "electron_density_of_states_mass_mₑ": 15, "effective_density_of_conduction_states_at_300_K_per_cm3": 1.5e+21, "conduction_bottom_at": "near k = (−0.28, 0.17, 0.33)", "distance_to_the_next_conduction_band_eV": 0.0, "hole_mass_mₑ": 3.0, "hole_masses_by_direction_mₑ": {"at 14° from [111]": 2.1, "at 20° from [10−1]": 2.9, "at 13° from [1−11]": 5.2}, "hole_density_of_states_mass_mₑ": 2.7, "effective_density_of_valence_states_at_300_K_per_cm3": 1.1e+20, "valence_top_at": "zone-boundary point k = (0, 0.5, −0.5)", "distance_to_the_next_valence_band_eV": 0.21}, "ground_state": {"method": "r²SCAN+rVV10", "program": "dft", "energy_above_hull_meV_per_atom": 88, "magnetic_order": "none"}, "notes_on_the_results": {"notes": ["HSE06 puts the conduction bottom at zone-boundary point k = (0.5, 0, 0), so the electrons' masses may differ from these."], "on_the_method": {"known_error": "We have no test on bands as narrow as its electrons', whose masses depend strongly on the functional, and whose real carriers often hop as small polarons, while in our tests the holes' masses of nine semiconductors were 13% off HSE06's."}}, "run_times": {"this_property": ["r²SCAN+rVV10 single point with band energies, 6 runs (28 atoms, 30 k-points): from 6 s (bands at 1 k-point) to 39 s (bands at 320 k-points) on 16 vCPUs (AMD EPYC), summing to 1.9 min.", "BoltzTraP2, band interpolation and Boltzmann transport (28 atoms, 5 bands, 389 irreducible k-points): 4 s on 4 vCPUs (AMD EPYC).", "Together these used 31 vCPU-minutes."]}}